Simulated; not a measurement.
{"material": "amorphous Ge₃₀Sb₁₃As₁₂Te₄₅", "nominal_atomic_percent": {"As": 12.0, "Ge": 30.0, "Sb": 13.0, "Te": 45.0}, "how_its_cells_were_made": "A learned potential (a NEP) cooled 6 melts of about 100 atoms (starting temperature 1200 K) at 0.7 to 2.1 K/ps, under 0.3 GPa, and another, PET-MAD, annealed them. VASP, in r²SCAN+rVV10 without spin, then relaxed each glass's atoms and volume at 0 K. The melts were cooled under a load, which was chosen to bring six trial glasses near their measured densities. So fast a quench leaves more disorder than a real glass has, and the composition may really crystallise or unmix.", "cell": "Number 4 of 6. One cell's values scatter about the glass's.", "atoms_in_the_cell": {"As": 12, "Ge": 31, "Sb": 14, "Te": 46}, "structure": {"method": "A learned potential's quench, last relaxed in r²SCAN+rVV10 by our DFT code.", "cubic_cell_side_angstrom": 14.8, "positions_angstrom": {"As": [[12.15, 9.31, 1.03], [10.81, 7.07, 3.14], [6.43, 2.81, 12.97], [12.1, 3.85, 4.57], [8.95, 1.53, 4.16], [9.62, 6.83, 5.26], [14.63, 6.83, 4.55], [0.67, 10.23, 2.46], [6.84, 4.63, 14.7], [11.23, 5.31, 6.39], [11.36, 9.46, 3.35], [9.38, 3.6, 2.91]], "Ge": [[7.44, 12.25, 1.59], [5.83, 12.05, 4.74], [8.52, 5.67, 8.19], [11.37, 3.69, 0.55], [3.93, 2.85, 12.17], [8.09, 9.86, 0.71], [4.79, 5.58, 6.67], [11.49, 10.48, 9.72], [2.82, 13.84, 6.03], [1.46, 8.43, 5.65], [5.75, 0.45, 13.98], [13.08, 11.95, 11.16], [3.23, 9.76, 9.24], [6.52, 6.68, 9.37], [7.66, 2.8, 1.33], [8.1, 5.13, 4.31], [2.32, 6.08, 3.28], [13.41, 12.13, 13.7], [10.31, 10.13, 14.4], [7.05, 14.17, 5.43], [13.77, 9.09, 3.93], [14.78, 3.57, 14.59], [13.4, 6.47, 6.7], [8.68, 10.8, 7.64], [9.18, 8.54, 10.98], [8.85, 7.53, 1.61], [10.93, 1.93, 5.58], [13.57, 11.29, 1.25], [6.11, 7.92, 5.78], [1.33, 9.79, 12.53], [10.16, 0.33, 2.39]], "Sb": [[7.33, 2.67, 10.42], [10.12, 14.48, 8.68], [13.05, 13.05, 3.36], [1.3, 5.24, 10.54], [12.0, 0.68, 12.68], [7.37, 6.78, 11.93], [5.06, 10.97, 12.58], [14.57, 7.74, 13.78], [14.33, 2.65, 5.64], [13.85, 8.42, 8.58], [1.98, 13.95, 12.32], [2.59, 1.83, 8.76], [2.66, 11.68, 14.08], [4.19, 2.78, 3.66]], "Te": [[7.09, 12.62, 13.79], [3.56, 4.51, 1.43], [12.59, 3.48, 12.79], [6.65, 6.6, 2.71], [3.8, 11.47, 6.33], [10.82, 12.66, 13.92], [4.67, 4.8, 9.29], [10.02, 2.43, 7.96], [12.84, 0.27, 6.27], [11.27, 8.49, 12.57], [1.68, 1.65, 2.85], [6.06, 8.82, 14.1], [14.15, 4.28, 7.99], [7.65, 10.18, 4.89], [13.59, 6.57, 10.78], [14.58, 10.49, 6.05], [4.59, 0.76, 10.5], [9.25, 4.82, 10.73], [13.11, 14.52, 10.26], [0.73, 2.43, 10.83], [12.71, 0.84, 2.18], [13.37, 5.45, 1.16], [3.05, 1.08, 14.15], [8.93, 11.12, 10.66], [0.69, 11.19, 10.34], [3.32, 8.3, 11.51], [5.76, 8.99, 8.35], [14.54, 14.49, 14.1], [6.67, 3.76, 5.96], [1.2, 14.28, 8.04], [5.98, 0.86, 1.92], [9.09, 0.48, 11.24], [9.38, 5.57, 14.47], [2.62, 4.39, 5.6], [4.78, 0.74, 6.11], [1.7, 8.31, 1.04], [1.87, 7.63, 8.11], [10.18, 12.69, 3.24], [1.61, 5.5, 13.39], [4.93, 11.88, 2.29], [10.05, 7.89, 8.6], [9.22, 1.13, 0.02], [7.44, 13.33, 7.97], [11.36, 11.63, 7.26], [3.76, 8.34, 4.29], [1.68, 13.82, 3.67]]}}, "density": {"method": "The volume that VASP's r²SCAN+rVV10 gave after the learned potential's quench.", "known_error": "It was about 4% under the measured density in 32 chalcogenide glasses and films.", "g_per_cm3": 5.49}, "thermal_conductivity": {"method": "Calculated by the harmonic theory of Allen and Feldman, in r²SCAN+rVV10 without spin, by our plane-wave PAW DFT code. That relaxed the cell's atoms again at its volume, to 0.003 eV/Å, and found its force constants by perturbation theory, at 300 eV and Γ. They were interpolated to 4×4×4 wavevectors, with the long-ranged forces of the Born charges. A mode's diffusivity sums its couplings to the others by the heat flux, and we gave that sum's delta function a Gaussian's standard deviation of 0.31 meV, which is four spacings of the lower half of the modes. The modes have Bose–Einstein statistics, and the structure is frozen at every temperature. Anharmonicity, the long free paths of sound waves, any electrons' heat and a film's interfaces are left out.", "known_error": "It usually reads low, and it failed its check on changes. For about 35 chalcogenide glasses and films at room temperature, it gave a median of about 0.75 of the measured value, and 0.6 to 1.15 for eight in ten. Most bulk selenides read about 0.7, as did Ge₂Sb₂Te₅, the best-measured film, while one laboratory's films and two Te-rich glasses mostly read high. It followed the changes among bulk Ge–Ga–Se glasses, but among like tellurides it did worse than assuming none. Other temperatures are unchecked, and many such glasses soften or crystallise below 600 K.", "at_300_k_w_per_m_k": 0.153, "along_x_y_and_z_at_300_k_w_per_m_k": [0.15, 0.153, 0.157], "by_temperature_w_per_m_k": {"100 K": 0.143, "150 K": 0.149, "200 K": 0.151, "250 K": 0.153, "300 K": 0.153, "400 K": 0.154, "500 K": 0.154, "600 K": 0.154}}, "dielectric_response": {"method": "Perturbation theory in r²SCAN+rVV10 by our DFT code, on one shifted k-point, with the ions' part from the harmonic modes at Γ. One soft mode can dominate that part in a cell.", "known_error": "These weren't checked against measurements, and defect levels in a quenched cell's gap can inflate them. In 99 chalcogenide cells the electronic constant was a median 6% above that of a method in VASP, and the static one 9%. In this cell, the program warned that the k-points may be too few for this response.", "electronic_dielectric_constant": 21.3, "static_dielectric_constant": 38.3, "mean_born_charges_e": {"As": -0.59, "Ge": 1.86, "Sb": 2.95, "Te": -2.0}}, "notes_on_the_results": {"remarks": ["1 of the 6 melts showed Bragg peaks at first, and ended amorphous only when cooled again, faster."]}, "run_times": ["r²SCAN+rVV10 relaxation, perturbation theory with a field and Allen–Feldman sums in our DFT code (103 atoms): 3,215 s on 16 vCPUs (AMD EPYC)."]}